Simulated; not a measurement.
{"material": "amorphous SiO₂/largely crystalline HfO₂ with an oxide layer of 50% Ta and 50% Zr, at 10.9×10¹⁴ cations/cm²", "family": "thinner and thicker dipole layers between amorphous silica and largely crystalline hafnia", "design": {"dopant": "Ta", "codopant": "Zr", "share": 50, "cations": 12}, "added_cations_1e14_per_cm2": {"Ta": 5.44, "Zr": 5.44}, "method": "Learned potentials made this structure. NEP89 quenched the two films, and PET-MAD relaxed them, and then, with every mass set to 25 u, melted the middle of the stack at 5000 K, held it at 3200 K for 4.5 ps, cooled it to 1400 K in 9 ps and then to 100 K, and relaxed it. r²SCAN at 500 eV (PAW, Γ point, dipole correction) then relaxed it for up to 12 steps, towards 0.12 eV/Å. Atoms tagged 0 stayed where the potentials put them, and those tagged 2 moved as one body. The undoped stacks' and crystalline oxides' values were calculated beforehand in the DFT code, with the same PAW files. A threshold shift is the vacuum step of a blank, which is the same stack with a layer of HfO₂, less this stack's. The blank's layer has as many cations as this one. What HSE06 adds to the blank is taken from a blank with eight. No cell was tested for whether bonds still join the silica to the hafnia.", "check_against_measurements": "At this dose the method failed its check. With La, Al and Y, mean shifts from the blank were 0.37 V off, where predicting no shift gives 0.29, though the three came out in the measured order. From the stack with no layer, which wasn't the check's zero, they were 0.20 V off. The measured values were interpolated or scaled from other doses, and the other elements and quantities are unchecked at this one. Measured with Ta alone, in other stacks: about +0.1 V from a cap of unknown dose (Sato et al., VLSI Symposium 2008). No measured shift was compared for Zr.", "limits": "There is no silicon channel, gate metal or fixed charge, and the layer was put at the interface by hand. The potentials have no explicit long-range electrostatics. PET-MAD's energies favour large dipoles more than r²SCAN's do, so it probably exaggerates differences between layers. The slab's free faces can set its gap. The melt's height is fixed by an assumed volume for each oxide, which the added thickness mostly repeats.", "note": "This is one small glass. Its step scatters from glass to glass by 0.6 to 1.2 V, depending on the layer, so only the mean of many is a prediction. A state's shares are as the DFT code divides it among the atoms, and another division would give other shares.", "zero_of_the_shifts": "The blank only adds HfO₂ to HfO₂, which should shift nothing, yet its vacuum step lies 0.41 ± 0.05 V from that of the stack with no layer, for an unknown cause. So the zero of these shifts is unsure by about that much, and those from the blank were mostly more negative than the measured ones. This layer's mean shift is negative from the blank and positive from the stack with no layer, so the calculation doesn't show which way it moves a threshold.", "threshold_shift_of_all_cells_V": {"mean": -0.177, "standard_error": 0.065, "cells": 128, "mean_from_the_stack_with_no_layer": 0.232}, "r2SCAN": {"vacuum_step_hafnia_less_silica_eV": -0.987, "slab_gap_eV": 4.052, "highest_filled_state_shares": {"Si": 0.01, "O": 0.96, "Hf": 0.0, "Ta": 0.02, "Zr": 0.01}, "lowest_empty_state_shares": {"Si": 0.0, "O": 0.34, "Hf": 0.12, "Ta": 0.38, "Zr": 0.16}, "threshold_shift_V": -0.276, "largest_force_left_eV_per_angstrom": 0.068, "dopants": {"Ta": {"effective_coordination_number": 4.83, "oxygen_bond_angstrom": 1.924, "share_of_its_oxygens_on_Si": 0.25, "share_of_its_oxygens_on_Hf": 0.25}, "Zr": {"effective_coordination_number": 5.77, "oxygen_bond_angstrom": 2.107, "share_of_its_oxygens_on_Si": 0.06, "share_of_its_oxygens_on_Hf": 0.59}}, "Si_O_Si_bridges": 43, "oxygens_on_one_Si": 9, "O_O_bonds": 0}, "structure_from_the_learned_potentials": {"cell_angstrom": [10.5, 10.5, 31.0], "elements": "Si Si O O Si O Si O Si Si O O O O O O Si O O Si O O Si O O O O O Si O O O O Si O O Si Si O O Si O Si Si O O Si Si O O O O O O Si O O O O O O O Si O O Si O Si Si O O Si O O O Hf Hf O Hf Hf O Hf Hf O O O O O O Hf O O O O O O O O O Hf Hf O O O Hf Hf O O O Hf O O O O Hf O Hf O O Hf Hf O Hf Hf Hf Hf O O O O O Hf O Hf O O O O O Hf O O O Hf O O O Ta O O Zr O O O O O O Zr O Ta Zr O O Zr O O Ta Ta O O Ta O O O O O Zr Ta O Zr O O O", "tags": "101011110001111000100001101100000001100111100011101010011100011000010001112212221112122122111221222121121112122221211122121121211122221121211122111111111111111111111111111111111111111", "positions_angstrom": [[1.941, 5.047, 13.054], [3.743, 7.962, 6.191], [8.724, 5.209, 12.536], [6.683, 7.696, 8.086], [9.763, 6.395, 12.081], [1.233, 7.888, 9.476], [6.051, 8.335, 11.085], [2.696, 5.608, 9.239], [7.82, 4.75, 7.244], [2.595, 2.684, 7.52], [5.491, 1.182, 6.357], [4.603, 0.24, 13.43], [3.435, 5.213, 12.419], [0.245, 1.77, 11.05], [6.166, 9.511, 9.976], [7.615, 5.301, 8.762], [2.109, 6.927, 8.5], [10.08, 1.79, 8.356], [6.156, 6.841, 10.458], [6.416, 6.373, 8.97], [4.412, 10.348, 8.319], [3.906, 3.559, 7.839], [4.159, 0.345, 6.783], [7.363, 8.522, 11.972], [4.75, 8.337, 12.006], [9.396, 4.462, 7.08], [4.376, 2.748, 12.623], [7.62, 2.73, 13.406], [6.806, 7.455, 6.474], [1.114, 6.364, 7.368], [6.284, 1.548, 8.853], [2.072, 2.208, 8.956], [2.573, 7.153, 5.338], [4.028, 4.717, 8.96], [5.128, 5.672, 8.307], [1.476, 3.527, 12.867], [10.1, 8.031, 9.64], [6.64, 1.864, 7.288], [7.368, 5.939, 6.218], [2.067, 5.584, 14.604], [4.09, 1.196, 12.26], [0.799, 5.957, 12.34], [8.84, 9.144, 12.07], [9.496, 8.738, 6.546], [3.752, 9.564, 5.89], [1.523, 3.654, 6.847], [8.482, 1.364, 13.82], [0.626, 1.874, 9.573], [4.55, 4.097, 10.345], [0.493, 5.216, 5.151], [6.116, 4.661, 12.409], [6.892, 3.44, 7.011], [2.508, 0.941, 12.042], [9.544, 8.254, 8.107], [1.056, 6.641, 5.776], [9.594, 6.706, 10.459], [9.615, 9.28, 10.595], [4.712, 0.964, 10.79], [3.296, 7.754, 7.755], [2.926, 1.389, 6.629], [8.011, 1.134, 6.89], [1.067, 10.322, 14.113], [4.627, 4.199, 11.973], [10.473, 7.84, 5.594], [5.292, 7.533, 5.858], [9.605, 1.288, 6.862], [10.063, 10.273, 6.481], [5.401, 0.342, 9.51], [0.107, 3.94, 6.143], [7.954, 8.522, 6.004], [10.096, 2.412, 5.754], [7.475, 4.383, 13.255], [8.463, 2.236, 21.472], [8.432, 9.306, 22.135], [1.911, 4.102, 24.032], [8.631, 0.601, 25.414], [7.149, 2.488, 19.81], [4.629, 7.606, 23.839], [3.384, 0.603, 25.424], [6.045, 2.352, 24.314], [3.322, 1.028, 19.841], [10.072, 0.6, 18.397], [1.755, 2.41, 20.481], [9.882, 4.105, 23.828], [0.707, 0.587, 20.256], [9.88, 0.604, 23.832], [4.68, 2.356, 25.79], [8.747, 10.412, 19.922], [4.63, 0.607, 23.836], [0.798, 5.853, 24.314], [3.086, 4.166, 19.922], [5.838, 7.606, 20.302], [0.471, 2.31, 22.169], [9.879, 7.604, 23.829], [1.91, 7.605, 24.034], [0.429, 4.051, 20.328], [9.928, 2.356, 25.788], [7.488, 9.354, 25.838], [7.487, 5.849, 25.843], [7.136, 9.265, 20.603], [6.045, 9.353, 24.316], [5.777, 2.408, 22.106], [2.197, 2.063, 14.802], [2.237, 2.353, 25.849], [9.724, 7.658, 21.729], [9.724, 0.456, 21.724], [5.814, 5.843, 22.191], [2.238, 9.354, 25.849], [8.341, 7.577, 20.138], [3.382, 7.603, 25.426], [7.16, 0.603, 24.022], [4.63, 4.11, 23.838], [1.91, 0.603, 24.036], [0.486, 9.326, 22.195], [0.797, 2.353, 24.318], [8.51, 5.814, 22.007], [7.098, 5.941, 20.58], [8.306, 4.353, 19.903], [9.929, 9.349, 25.788], [8.634, 7.599, 25.415], [9.506, 3.992, 21.734], [7.486, 2.35, 25.837], [4.566, 0.727, 21.68], [4.37, 7.616, 21.712], [0.796, 9.352, 24.317], [10.499, 7.623, 18.016], [7.16, 4.103, 24.024], [2.999, 7.471, 20.162], [3.232, 2.414, 21.919], [3.339, 9.509, 21.701], [7.156, 7.601, 24.03], [3.382, 4.103, 25.425], [9.929, 5.85, 25.785], [8.633, 4.1, 25.413], [6.045, 0.539, 20.145], [1.072, 9.519, 18.199], [4.68, 5.854, 25.8], [8.74, 2.16, 18.603], [2.237, 5.854, 25.845], [4.432, 4.103, 21.741], [0.514, 7.805, 20.071], [0.547, 5.976, 22.105], [4.682, 9.356, 25.795], [6.043, 5.851, 24.321], [0.987, 2.382, 18.497], [5.47, 2.363, 18.446], [3.262, 8.804, 15.386], [1.716, 2.52, 16.573], [9.103, 6.219, 17.601], [3.112, 0.664, 16.95], [4.798, 8.803, 13.938], [6.121, 5.383, 17.674], [3.298, 5.796, 21.937], [1.154, 7.748, 16.338], [4.542, 6.817, 14.76], [0.554, 3.934, 16.452], [3.512, 5.988, 17.32], [1.739, 5.889, 20.43], [3.958, 9.389, 18.81], [7.52, 5.698, 16.498], [1.57, 9.818, 15.919], [9.136, 9.449, 17.328], [9.953, 1.99, 13.874], [4.465, 4.351, 18.276], [8.371, 4.047, 16.884], [0.427, 0.97, 16.537], [2.992, 6.786, 15.739], [1.195, 1.65, 13.237], [6.1, 10.27, 17.316], [5.759, 4.279, 20.127], [7.462, 9.567, 16.225], [3.354, 3.292, 17.083], [6.565, 9.136, 14.631], [5.784, 9.405, 22.182], [7.404, 7.648, 16.43], [8.64, 0.116, 12.73], [9.908, 4.204, 18.13], [4.503, 0.555, 18.187], [8.073, 0.656, 15.238], [2.231, 9.372, 19.969], [0.86, 5.819, 18.534], [7.29, 5.141, 14.694], [9.6, 7.877, 12.814]]}, "structure_after_r2SCAN": {"cell_angstrom": [10.5, 10.5, 31.0], "elements": "Si Si O O Si O Si O Si Si O O O O O O Si O O Si O O Si O O O O O Si O O O O Si O O Si Si O O Si O Si Si O O Si Si O O O O O O Si O O O O O O O Si O O Si O Si Si O O Si O O O Hf Hf O Hf Hf O Hf Hf O O O O O O Hf O O O O O O O O O Hf Hf O O O Hf Hf O O O Hf O O O O Hf O Hf O O Hf Hf O Hf Hf Hf Hf O O O O O Hf O Hf O O O O O Hf O O O Hf O O O Ta O O Zr O O O O O O Zr O Ta Zr O O Zr O O Ta Ta O O Ta O O O O O Zr Ta O Zr O O O", "tags": "101011110001111000100001101100000001100111100011101010011100011000010001112212221112122122111221222121121112122221211122121121211122221121211122111111111111111111111111111111111111111", "positions_angstrom": [[2.051, 5.226, 12.958], [3.743, 7.962, 6.191], [8.856, 5.321, 12.515], [6.683, 7.696, 8.086], [9.859, 6.525, 12.054], [1.261, 7.927, 9.457], [6.126, 8.385, 11.041], [2.693, 5.604, 9.239], [7.82, 4.75, 7.244], [2.595, 2.684, 7.52], [5.491, 1.182, 6.357], [4.538, 0.364, 13.456], [3.564, 5.339, 12.353], [0.231, 1.877, 11.045], [6.242, 9.511, 9.887], [7.615, 5.301, 8.762], [2.109, 6.927, 8.5], [10.08, 1.79, 8.356], [6.186, 6.871, 10.457], [6.416, 6.373, 8.97], [4.412, 10.348, 8.319], [3.906, 3.559, 7.839], [4.159, 0.345, 6.783], [7.447, 8.61, 11.912], [4.829, 8.474, 11.964], [9.396, 4.462, 7.08], [4.507, 2.843, 12.61], [7.71, 2.876, 13.317], [6.806, 7.455, 6.474], [1.114, 6.364, 7.368], [6.284, 1.548, 8.853], [2.072, 2.208, 8.956], [2.573, 7.153, 5.338], [4.028, 4.717, 8.96], [5.128, 5.672, 8.307], [1.548, 3.726, 12.722], [10.136, 8.1, 9.621], [6.64, 1.864, 7.288], [7.368, 5.939, 6.218], [2.173, 5.769, 14.502], [4.148, 1.306, 12.233], [0.924, 6.16, 12.246], [8.912, 9.26, 12.027], [9.496, 8.738, 6.546], [3.752, 9.564, 5.89], [1.523, 3.654, 6.847], [8.587, 1.53, 13.728], [0.62, 1.917, 9.568], [4.588, 4.093, 10.321], [0.493, 5.216, 5.151], [6.227, 4.768, 12.302], [6.892, 3.44, 7.011], [2.574, 1.161, 11.882], [9.544, 8.254, 8.107], [1.056, 6.641, 5.776], [9.608, 6.797, 10.443], [9.686, 9.378, 10.552], [4.845, 0.943, 10.831], [3.296, 7.754, 7.755], [2.926, 1.389, 6.629], [8.011, 1.134, 6.89], [1.218, 10.541, 14.005], [4.728, 4.284, 11.932], [10.473, 7.84, 5.594], [5.292, 7.533, 5.858], [9.605, 1.288, 6.862], [10.063, 10.273, 6.481], [5.429, 0.332, 9.499], [0.107, 3.94, 6.143], [7.954, 8.522, 6.004], [10.096, 2.412, 5.754], [7.569, 4.521, 13.18], [8.621, 2.527, 21.321], [8.584, 9.616, 21.975], [2.066, 4.42, 23.864], [8.786, 0.919, 25.246], [7.292, 2.797, 19.664], [4.784, 7.925, 23.671], [3.539, 0.922, 25.256], [6.2, 2.671, 24.146], [3.48, 1.354, 19.687], [10.222, 0.892, 18.248], [1.91, 2.718, 20.326], [10.037, 4.424, 23.66], [0.852, 0.9, 20.101], [10.036, 0.922, 23.664], [4.835, 2.675, 25.622], [8.904, 10.699, 19.76], [4.785, 0.925, 23.668], [0.953, 6.172, 24.146], [3.227, 4.448, 19.773], [5.982, 7.918, 20.136], [0.623, 2.625, 22.008], [10.034, 7.923, 23.661], [2.065, 7.924, 23.866], [0.569, 4.354, 20.164], [10.083, 2.674, 25.62], [7.643, 9.672, 25.67], [7.642, 6.167, 25.675], [7.287, 9.571, 20.441], [6.2, 9.672, 24.148], [5.936, 2.722, 21.931], [2.317, 2.323, 14.642], [2.392, 2.672, 25.681], [9.868, 7.962, 21.569], [9.868, 0.768, 21.563], [5.966, 6.161, 22.022], [2.394, 9.672, 25.68], [8.493, 7.885, 19.971], [3.538, 7.922, 25.258], [7.315, 0.921, 23.854], [4.785, 4.429, 23.67], [2.065, 0.922, 23.868], [0.655, 9.633, 22.012], [0.952, 2.671, 24.149], [8.66, 6.13, 21.837], [7.247, 6.248, 20.414], [8.439, 4.637, 19.773], [10.084, 9.668, 25.62], [8.789, 7.918, 25.247], [9.652, 4.297, 21.571], [7.642, 2.669, 25.669], [4.717, 1.038, 21.517], [4.524, 7.931, 21.544], [0.951, 9.671, 24.149], [10.607, 7.891, 17.884], [7.315, 4.422, 23.856], [3.136, 7.783, 20.031], [3.381, 2.719, 21.775], [3.498, 9.828, 21.545], [7.312, 7.92, 23.862], [3.538, 4.421, 25.257], [10.084, 6.169, 25.617], [8.788, 4.419, 25.245], [6.192, 0.836, 19.996], [1.22, 9.785, 18.058], [4.835, 6.172, 25.632], [8.917, 2.461, 18.481], [2.392, 6.172, 25.677], [4.574, 4.409, 21.584], [0.653, 8.087, 19.922], [0.7, 6.282, 21.944], [4.837, 9.674, 25.626], [6.198, 6.169, 24.153], [1.152, 2.669, 18.343], [5.634, 2.641, 18.301], [3.405, 8.972, 15.35], [1.874, 2.778, 16.415], [9.229, 6.465, 17.496], [3.265, 0.921, 16.798], [4.924, 8.948, 13.891], [6.267, 5.645, 17.558], [3.445, 6.098, 21.774], [1.258, 7.983, 16.203], [4.645, 6.981, 14.675], [0.702, 4.19, 16.298], [3.627, 6.23, 17.24], [1.891, 6.194, 20.272], [4.074, 9.69, 18.693], [7.656, 5.922, 16.372], [1.727, 10.048, 15.817], [9.284, 9.689, 17.198], [10.049, 2.165, 13.775], [4.612, 4.594, 18.139], [8.534, 4.292, 16.734], [0.587, 1.222, 16.398], [3.082, 6.982, 15.652], [1.278, 1.844, 13.107], [6.252, 10.493, 17.234], [5.897, 4.583, 19.974], [7.593, 9.793, 16.123], [3.518, 3.545, 16.92], [6.692, 9.395, 14.515], [5.939, 9.709, 22.019], [7.565, 7.87, 16.26], [8.721, 0.236, 12.681], [10.084, 4.475, 17.977], [4.643, 0.826, 18.053], [8.199, 0.884, 15.17], [2.334, 9.666, 19.855], [1.016, 6.109, 18.378], [7.34, 5.305, 14.594], [9.678, 8.006, 12.786]]}, "run_times": ["melt and quench of 2 cells with the learned potential PET-MAD, 64 runs (183 atoms): 2,191 to 5,471 s each on 4 vCPUs (AMD EPYC, Intel Xeon).", "r²SCAN relaxation, 128 runs (183 atoms): 156 to 1,100 s each on 16 vCPUs (AMD EPYC, Intel Xeon).", "HSE06 single point, 4 runs (183 atoms): 549 to 808 s each on 16 vCPUs (AMD EPYC)."]}